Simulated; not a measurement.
{"formula": "WRu5Ga4", "space_group": "P4/mmm", "property": "Bader charges", "method": {"name": "r²SCAN, with Bader's analysis of the density", "program": "our DFT code", "known_error": "In our tests on over 100 crystals, our DFT code's and VASP's mean charges of an element differed by 0.01 e in the median, and by about 0.3 e at most, in perchlorates, where our DFT code's match a calculation with all the electrons."}, "notes": ["A Bader charge is not an oxidation state: in a salt it's usually smaller, and in an alloy it also counts how the atoms share the space.", "Our own script averages the atoms' charges, and gives any maximum of the density on a bond between two like atoms of a non-metal or metalloid to those atoms.", "Electrons between the atoms, as in an electride, count as an atom's unless the density has a maximum there.", "The values leave out spin–orbit coupling."], "values": {"mean_charges_e": {"W": 0.83, "Ru": -0.61, "Ga": 0.55}, "mean_basin_volumes_Å3": {"W": 13.5, "Ru": 16.1, "Ga": 10.9}}, "structure": {"cell": {"a": 3.017, "c": 15.121}, "sites": [["W", "1a", 0, 0, 0], ["Ru", "1d", 0.5, 0.5, 0.5], ["Ru", "2h", 0.5, 0.5, 0.1034], ["Ru", "2h", 0.5, 0.5, 0.3009], ["Ga", "2g", 0, 0, 0.208], ["Ga", "2g", 0, 0, 0.4019]], "relaxed_in": "r²SCAN", "starting_structure": "a calculated one from the Alexandria database"}, "ground_state": {"method": "r²SCAN", "program": "our DFT code", "energy_above_hull_meV_per_atom": 48, "magnetic_order": "none"}, "run_times": {"this_property": ["Our DFT code, r²SCAN single point with Bader charges (10 atoms, 676 k-points): 39 s on 4 vCPUs (AMD EPYC)."]}}